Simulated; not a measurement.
{"formula": "Mn4B2S6O25", "space_group": "P-3", "property": "effective masses", "method": {"name": "r²SCAN+U without spin–orbit coupling or phonons, as the bare bands' conductivity masses, averaged over each edge's carriers at 300 K", "program": "The DFT code and BoltzTraP2 26.3.1"}, "notes": ["A carrier's mass is the harmonic mean over directions.", "The distance to the next band is the least at one k-point, among the states within 0.1 eV of the edge.", "A density-of-states mass is that of one band with both spins which would hold as many carriers.", "The moments are held in their order, which a real crystal may have lost at 300 K. Another order, even of nearly the same energy, can halve or double a heavy mass.", "Values are capped at 50 mₑ. A heavier mass is only rough, and the interpolation's noise can make it far too light.", "These masses can depend strongly on the U, and with the same U two codes differed by a quarter in one of our tests. Real carriers in such a crystal may hop as small polarons, which are left out.", "The remaining notes are on the crystal's structure and ground state.", "In our tests on oxides of divalent Mn or Ni, the gap in r²SCAN with a U was mostly too narrow, by up to 1.8 eV.", "r²SCAN+U can choose the wrong magnetic order, or give one to a crystal that really has none."], "caution": "Some of these results are doubtful; see the notes after them.", "values": {"electron_mass_mₑ": 39, "electron_masses_by_direction_mₑ": {"in the ab plane": 31, "along c": "over 50"}, "electron_density_of_states_mass_mₑ": 11, "effective_density_of_conduction_states_at_300_K_per_cm3": 9.5e+20, "conduction_bottom_at": "A", "distance_to_the_next_conduction_band_of_its_spin_eV": 0.0, "distance_to_the_conduction_bottom_of_the_other_spin_eV": 0.05, "hole_mass_mₑ": 21, "hole_masses_by_direction_mₑ": {"in the ab plane": 33, "along c": 12}, "hole_density_of_states_mass_mₑ": 15, "effective_density_of_valence_states_at_300_K_per_cm3": 1.4e+21, "valence_top_at": "L", "distance_to_the_next_valence_band_of_its_spin_eV": 0.0, "distance_to_the_valence_top_of_the_other_spin_eV": 0.07}, "structure": {"cell": {"a": 8.132, "c": 7.786}, "sites": [["Mn", "2d", "1/3", "2/3", 0.0441], ["Mn", "2d", "1/3", "2/3", 0.4571], ["B", "2c", 0, 0, 0.1738], ["S", "6g", 0.0387, 0.345, 0.7509], ["O", "1a", 0, 0, 0], ["O", "6g", 0.0605, 0.87, 0.2535], ["O", "6g", 0.1178, 0.6109, 0.2506], ["O", "6g", 0.1502, 0.4146, 0.9082], ["O", "6g", 0.1535, 0.418, 0.5963]], "relaxed_in": "r²SCAN+U (U = 1.7 eV on Mn)", "starting_structure": "a calculated one from the Open Quantum Materials Database"}, "ground_state": {"method": "r²SCAN+U", "program": "dft", "energy_above_hull_meV_per_atom": 0, "magnetic_order": "ferrimagnetic"}, "notes_on_the_results": {"notes": ["Electrons, whose edge lies at A: 30.7 mₑ in the ab plane and 80 along c, with a harmonic mean of 38.6. Their density-of-states mass, that of one band with both spins which would hold as many carriers as all their valleys do, is 11.3 mₑ. At the edge's own wavevector, the next band of its spin lies 0.13 eV higher. Among the states within 0.1 eV of the edge, that vertical distance falls to zero. The other spin's edge lies about 0.05 eV higher.", "A check of the slopes at some points suggests that the interpolation makes the holes about 13% too heavy.", "The remaining notes are on the crystal's structure and ground state.", "Its opposed Mn moments are equal, as in an antiferromagnet, and it counts as ferrimagnetic only because no symmetry relates their sites."], "on_the_method": {"known_error": "We have no test on magnets or on bands as narrow as its electrons' and holes', whose masses depend strongly on the functional and the U, and whose real carriers often hop as small polarons."}}, "run_times": {"this_property": ["r²SCAN+U single point with band energies, 6 runs (37 atoms, 96 k-points, spin-polarised): from 25 s (bands at 1 k-point) to 2.6 min (bands at 320 k-points) on 16 vCPUs (AMD EPYC), summing to 7.5 min.", "BoltzTraP2, band interpolation and Boltzmann transport (37 atoms, 22 bands, 166 irreducible k-points): 12 s on 4 vCPUs (AMD EPYC).", "Together these used 2.0 vCPU-hours."]}}